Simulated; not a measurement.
{"formula": "YAu6Si2", "space_group": "P4/mmm", "property": "relaxed structure and formation energy", "method": {"name": "r²SCAN", "program": "our DFT code", "known_error": "On alloys and other crystals with few anions or none in our tests, it missed measured formation enthalpies by 0.05 eV per atom and volumes by 1.5% on average. Its competing phases and elements may have used one too. Put on one zero, their energies agreed within 0.13 meV per atom in nine of ten, but about one magnetic run in fifty ended in another state."}, "notes": ["A learned potential took the relaxation's first steps, and DFT finished it. No distortion of lower symmetry was looked for, except any that an order of spins or orbitals brings, so the crystal may be unstable against one.", "The values with spin–orbit coupling rest on a further run, with no atom moved. All the others leave it out. In our tests on six compounds, our DFT code and VASP differed by 0.01 eV per atom on average in the coupling's effect on the formation energy.", "The hull is built from a list of measured and predicted phases of these elements, in the same method. Most of those were relaxed by a learned potential and then loosely by DFT, which in a few left the potential's cell as it was.", "In our tests the cohesive energies of 22 transition metals missed by 0.4 eV per atom on average, and a compound carries its elements' errors in proportion.", "The states at the Fermi level are averaged over about 0.1 eV.", "A label such as Au1 counts that element's sites, in the structure's order.", "The formation energy is relative to hcp Y (ferromagnetic in r²SCAN, unlike the real metal; the moments lower that metal by about 40 meV per Y atom), fcc Au and diamond Si.", "Our list of phases has no other structure of this formula, so none was compared."], "structure": {"cell": {"a": 4.301, "c": 8.779}, "sites": [["Y", "1a", 0, 0, 0], ["Au", "1b", 0, 0, 0.5], ["Au", "1d", 0.5, 0.5, 0.5], ["Au", "4i", 0, 0.5, 0.27], ["Si", "2h", 0.5, 0.5, 0.1312]], "relaxed_in": "r²SCAN", "before_relaxation": {"source": "a calculated one from the Alexandria database", "space_group": "P4/mmm", "cell": {"a": 4.366, "c": 8.758}, "sites": [["Y", "1a", 0, 0, 0], ["Au", "1b", 0, 0, 0.5], ["Au", "1d", 0.5, 0.5, 0.5], ["Au", "4i", 0, 0.5, 0.2686], ["Si", "2h", 0.5, 0.5, 0.1321]]}}, "values": {"formation_energy_eV_per_atom": -0.359, "energy_above_hull_meV_per_atom": 10, "cohesive_energy_eV_per_atom": 4.14, "band_gap_eV": 0.0, "states_at_fermi_level_per_eV_per_atom": 0.31, "unenhanced_sommerfeld_coefficient_mJ_per_K2_per_mol_of_atoms": 0.74, "density_g_per_cm3": 13.57, "volume_Å3_per_atom": 18.05, "magnetic_order": "none", "formation_energy_with_spin_orbit_eV_per_atom": -0.37, "band_gap_with_spin_orbit_eV": 0.0, "states_at_fermi_level_with_spin_orbit_per_eV_per_atom": 0.31, "dimensions_of_bonding": 3, "is_polar": false, "nearest_neighbours_Å": {"Si–Si": 2.3, "Au–Si": 2.47, "Au–Au": 2.95, "Y–Au": 3.2}, "neighbours": {"Y": "8 Au at 3.20 Å and 8 Si at 3.25 Å", "Au1": "12 Au (8 at 2.95 and 4 at 3.04 Å) [cuboctahedron]", "Au2": "12 Au (8 at 2.95 and 4 at 3.04 Å) and 2 Si at 3.24 Å", "Au3": "2 Si at 2.47 Å (121° apart), 8 Au (4 at 2.95 and 4 at 3.04 Å) and 2 Y at 3.20 Å", "Si": "1 Si at 2.30 Å, 5 Au (4 at 2.47 and 1 at 3.24 Å) and 4 Y at 3.25 Å"}, "lowest_mixture_of_other_formulas": [{"formula": "YAu4Si2", "space_group": "Cmmm", "share_of_atoms": 0.622, "formation_energy_eV_per_atom": -0.475, "structure_is_by_analogy": true}, {"formula": "Au4Si", "space_group": "I-42m", "share_of_atoms": 0.222, "formation_energy_eV_per_atom": -0.019, "structure_is_from": "OQMD"}, {"formula": "YAu6", "space_group": "P4_2/ncm", "share_of_atoms": 0.156, "formation_energy_eV_per_atom": -0.448, "structure_is_by_analogy": true}], "energy_above_that_mixture_meV_per_atom": 10}, "notes_on_the_results": {"notes": ["The relaxed crystal is itself among the listed phases, one from Alexandria.", "No lower state came from starting with parallel spins."]}, "run_times": {"relaxation_and_ground_state": ["The learned potential PET-MAD, first guess at the structure, which DFT may not use (9 atoms): 14 s on 4 vCPUs (AMD EPYC).", "Our DFT code, r²SCAN single point, 5 runs (9 atoms): from 8 s (192 k-points, light settings) to 18 s (192 k-points, spin-polarised, light settings) on 4 vCPUs (AMD EPYC), summing to 67 s.", "Our DFT code, r²SCAN relaxation (9 atoms, 216 k-points, 6 steps): 18 s on 4 vCPUs (AMD EPYC).", "Our DFT code, r²SCAN relaxation (9 atoms, 512 k-points, 5 steps): 12 s on 16 vCPUs (AMD EPYC).", "Our DFT code, r²SCAN single point with band energies (9 atoms, 294 k-points, bands at 144 k-points): 10 s on 16 vCPUs (AMD EPYC).", "Our DFT code, r²SCAN single point with density of states (9 atoms, 128 k-points, 1,024-point k-mesh for the density of states): 20 s on 4 vCPUs (AMD EPYC).", "Our DFT code, r²SCAN+SOC single point with density of states (9 atoms, 128 k-points, 1,024-point k-mesh for the density of states): 18 s on 16 vCPUs (AMD EPYC).", "Together these used 19 vCPU-minutes."]}}